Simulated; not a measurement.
{"formula": "K3OCl", "space_group": "Pnma", "property": "phonon spectrum", "method": {"name": "harmonic phonons by finite displacements in r²SCAN+rVV10", "program": "The DFT code for the forces and phonopy 4.13 for the interpolation, with our own scripts for the force constants and sums", "known_error": "In our tests of r²SCAN on insulators without moments, the highest optical frequency at Γ, without any longitudinal shift, was typically 1.3% from the measured one (91 crystals) and the entropy at 298 K 1.2% (62), with nine in ten within about 6 and 4%, but one soft polar mode was 30% too low."}, "notes": ["The force constants are from frozen waves at 8 distinct wavevectors, on a superlattice that is at least 14 Å across.", "The LO–TO splitting is from Born charges and ε∞ found by perturbation theory with r²SCAN.", "The optical frequencies at Γ are without the shift of the longitudinal modes.", "The sums over the modes are given whether or not the crystal survives to each temperature, and leave out anharmonicity and thermal expansion.", "An instability between the calculated wavevectors could be missed, as could a weak one to a uniform strain.", "The Debye temperature is that of a Debye spectrum with the same mean frequency, and can lie far from the usual one, which rests on the sound waves.", "The dispersion's lines are in the reciprocal axes of the conventional cell, and run from Γ up to the wave that doubles the primitive cell. A point with * is interpolated, which is least sure for the lowest branches, and can make a real mode imaginary. At ζ = 0 the longitudinal modes have their shift for that direction.", "Wavevectors q are in the reciprocal axes of the conventional cell.", "The remaining notes are on the crystal's structure and ground state.", "The gap in r²SCAN+rVV10 is typically 20 to 30% too narrow, by our tests."], "caution": "Some of these results are doubtful; see the notes after them.", "structure": {"cell": {"a": 7.265, "b": 10.146, "c": 7.09}, "sites": [["K", "4c", 0.022, 0.25, 0.0721], ["K", "8d", 0.2082, 0.0383, 0.7069], ["O", "4a", 0, 0, 0], ["Cl", "4c", 0.4532, 0.25, 0.9876]], "relaxed_in": "r²SCAN+rVV10", "starting_structure": "a calculated one from the Materials Project"}, "values": {"has_imaginary_modes": null, "highest_frequency_cm-1": 350, "optical_frequencies_at_gamma_cm-1": [41, 42, 51, 51, 57, 58, 62, 63, 63, 66, 70, 72, 74, 76, 81, 95, 98, 104, 104, 106, 107, 107, 108, 112, 119, 119, 125, 129, 130, 133, 133, 134, 135, 137, 138, 139, 144, 147, 147, 148, 152, 153, 201, 206, 217, 249, 250, 251, 252, 262, 263, 300, 301, 302, 305, 313, 340], "highest_longitudinal_frequency_at_gamma_cm-1": 350, "frequencies_at_zone_boundary_cm-1": {"q = (0, 1/2, 1/2)": [12, 12, 34, 34, 40, 40, 51, 51, 61, 61, 63, 63, 72, 72, 81, 81, 83, 83, 85, 85, 97, 97, 97, 97, 120, 120, 124, 124, 127, 127, 128, 128, 142, 142, 142, 142, 148, 148, 154, 154, 156, 156, 158, 158, 181, 181, 181, 181, 270, 270, 270, 270, 279, 279, 284, 284, 320, 320, 322, 322], "q = (1/2, 0, 1/2)": [22, 22, 37, 37, 42, 42, 55, 55, 57, 57, 63, 63, 72, 72, 74, 74, 75, 75, 87, 87, 100, 100, 103, 103, 108, 108, 112, 112, 119, 119, 125, 125, 137, 137, 138, 138, 142, 142, 147, 147, 149, 149, 151, 151, 199, 199, 209, 209, 251, 251, 251, 251, 263, 263, 306, 306, 312, 312, 334, 334], "q = (1/2, 1/2, 1/2)": [26, 26, 26, 26, 45, 45, 45, 45, 62, 62, 62, 62, 68, 68, 68, 68, 86, 86, 86, 86, 103, 103, 103, 103, 114, 114, 114, 114, 129, 129, 129, 129, 134, 134, 134, 134, 147, 147, 147, 147, 156, 156, 156, 156, 191, 191, 191, 191, 252, 252, 252, 252, 294, 294, 294, 294, 319, 319, 319, 319], "q = (0, 0, 1/2)": [27, 27, 39, 39, 43, 43, 49, 49, 55, 55, 65, 65, 66, 66, 69, 69, 77, 77, 93, 93, 102, 102, 104, 104, 112, 112, 119, 119, 123, 123, 135, 135, 137, 137, 143, 143, 144, 144, 150, 150, 152, 152, 157, 157, 179, 179, 192, 192, 259, 259, 272, 272, 274, 274, 294, 294, 316, 316, 327, 327], "q = (1/2, 1/2, 0)": [29, 29, 29, 29, 44, 44, 44, 44, 61, 61, 61, 61, 80, 80, 80, 80, 86, 86, 86, 86, 102, 102, 102, 102, 118, 118, 118, 118, 131, 131, 131, 131, 142, 142, 142, 142, 152, 152, 152, 152, 156, 156, 156, 156, 177, 177, 177, 177, 274, 274, 274, 274, 278, 278, 278, 278, 323, 323, 323, 323], "q = (1/2, 0, 0)": [32, 32, 44, 44, 47, 47, 50, 50, 53, 53, 56, 56, 62, 62, 78, 78, 87, 87, 96, 96, 98, 98, 111, 111, 111, 111, 121, 121, 122, 122, 131, 131, 135, 135, 142, 142, 147, 147, 150, 150, 150, 150, 162, 162, 174, 174, 189, 189, 260, 260, 274, 274, 275, 275, 294, 294, 314, 314, 329, 329], "q = (0, 1/2, 0)": [32, 32, 35, 35, 44, 44, 51, 51, 58, 58, 64, 64, 67, 67, 75, 75, 78, 78, 98, 98, 100, 100, 107, 107, 119, 119, 119, 119, 127, 127, 129, 129, 134, 134, 140, 140, 143, 143, 145, 145, 149, 149, 151, 151, 174, 174, 202, 202, 251, 251, 251, 251, 289, 289, 301, 301, 305, 305, 344, 344]}, "dispersion_cm-1": {"(ζ, 0, 0)": {"ζ = 0": [0, 0, 0, 41, 42, 51, 51, 57, 58, 62, 63, 66, 66, 70, 72, 74, 76, 86, 95, 98, 104, 104, 106, 107, 107, 108, 112, 119, 124, 125, 129, 130, 133, 133, 134, 137, 137, 138, 139, 144, 147, 147, 152, 153, 166, 201, 206, 217, 249, 251, 251, 262, 263, 300, 301, 302, 302, 313, 336, 345], "ζ = 1/4*": [24, 25, 37, 43, 44, 46, 47, 56, 58, 60, 60, 64, 65, 66, 67, 71, 77, 84, 88, 100, 100, 106, 107, 108, 114, 115, 116, 123, 123, 124, 129, 130, 132, 138, 138, 141, 141, 142, 143, 146, 148, 148, 154, 158, 165, 189, 195, 207, 256, 257, 258, 262, 273, 293, 295, 302, 305, 317, 328, 340], "ζ = 1/2": [32, 32, 44, 44, 47, 47, 50, 50, 53, 53, 56, 56, 62, 62, 78, 78, 87, 87, 96, 96, 98, 98, 111, 111, 111, 111, 121, 121, 122, 122, 131, 131, 135, 135, 142, 142, 147, 147, 150, 150, 150, 150, 162, 162, 174, 174, 189, 189, 260, 260, 274, 274, 275, 275, 294, 294, 314, 314, 329, 329]}, "(0, ζ, 0)": {"ζ = 0": [0, 0, 0, 41, 42, 51, 57, 58, 59, 62, 63, 63, 66, 70, 72, 74, 76, 81, 95, 98, 104, 106, 107, 107, 108, 112, 114, 119, 119, 125, 129, 131, 133, 133, 134, 135, 137, 138, 144, 147, 147, 148, 152, 153, 160, 201, 206, 217, 250, 251, 251, 252, 262, 296, 300, 302, 305, 313, 340, 350], "ζ = 1/4*": [17, 19, 34, 39, 43, 48, 52, 52, 55, 60, 63, 64, 67, 72, 73, 76, 77, 80, 94, 96, 104, 105, 106, 107, 113, 117, 118, 120, 121, 126, 128, 131, 132, 134, 134, 138, 140, 140, 144, 146, 147, 149, 152, 152, 162, 193, 202, 211, 250, 251, 251, 251, 271, 297, 298, 303, 304, 310, 341, 348], "ζ = 1/2": [32, 32, 35, 35, 44, 44, 51, 51, 58, 58, 64, 64, 67, 67, 75, 75, 78, 78, 98, 98, 100, 100, 107, 107, 119, 119, 119, 119, 127, 127, 129, 129, 134, 134, 140, 140, 143, 143, 145, 145, 149, 149, 151, 151, 174, 174, 202, 202, 251, 251, 251, 251, 289, 289, 301, 301, 305, 305, 344, 344]}, "(0, 0, ζ)": {"ζ = 0": [0, 0, 0, 41, 42, 51, 51, 57, 59, 62, 63, 63, 70, 71, 72, 74, 76, 81, 95, 101, 104, 104, 106, 107, 107, 108, 112, 119, 125, 126, 129, 130, 133, 133, 134, 135, 137, 138, 139, 144, 147, 147, 148, 153, 169, 201, 206, 217, 249, 250, 251, 262, 263, 292, 301, 302, 305, 312, 340, 344], "ζ = 1/4*": [24, 25, 34, 47, 49, 50, 51, 52, 52, 59, 59, 59, 60, 64, 66, 70, 76, 80, 97, 99, 99, 104, 107, 108, 110, 116, 116, 118, 122, 129, 131, 131, 133, 135, 139, 140, 142, 143, 145, 146, 147, 150, 152, 153, 170, 190, 197, 208, 253, 256, 261, 264, 270, 288, 295, 301, 311, 312, 331, 339], "ζ = 1/2": [27, 27, 39, 39, 43, 43, 49, 49, 55, 55, 65, 65, 66, 66, 69, 69, 77, 77, 93, 93, 102, 102, 104, 104, 112, 112, 119, 119, 123, 123, 135, 135, 137, 137, 143, 143, 144, 144, 150, 150, 152, 152, 157, 157, 179, 179, 192, 192, 259, 259, 272, 272, 274, 274, 294, 294, 316, 316, 327, 327]}}, "density_of_states": {"bin_width_cm-1": 20, "percent_of_modes": [0, 5, 11, 11, 7, 11, 13, 15, 2, 4, 1, 0, 4, 5, 3, 4, 3, 0]}, "mean_frequency_cm-1": 142, "mean_frequency_by_element_cm-1": {"K": 115, "O": 265, "Cl": 103}, "debye_temperature_of_the_mean_frequency_K": 273, "widest_gap_cm-1": 32, "branch_groups": [{"branches": 48, "range_cm-1": [0, 217], "kinetic_energy_percent": {"K": 71, "Cl": 25}}, {"branches": 12, "range_cm-1": [249, 350], "kinetic_energy_percent": {"O": 85, "K": 15}}], "zero_point_energy_meV_per_atom": 26.5, "vibrational_free_energy_meV_per_atom": {"50 K": 25, "100 K": 19, "200 K": -6, "298 K": -42, "600 K": -196, "1000 K": -459}, "vibrational_entropy_J_per_K_mol_atoms": {"50 K": 6.8, "100 K": 16.5, "200 K": 30.6, "298 K": 39.8, "600 K": 56.7, "1000 K": 69.4}, "isochoric_heat_capacity_J_per_K_mol_atoms": {"50 K": 10.3, "100 K": 17.6, "200 K": 22.4, "298 K": 23.7, "600 K": 24.6, "1000 K": 24.8}, "isochoric_specific_heat_at_298_K_J_per_g_K": 0.702, "mean_on_site_force_constant_N_per_m": {"K": 39, "O": 71, "Cl": 26}, "rms_displacement_along_one_axis_at_298_K_Å": null, "rms_displacement_along_one_axis_at_0_K_Å": null, "rms_displacement_by_axis_at_298_K_Å": null}, "ground_state": {"method": "r²SCAN+rVV10", "program": "dft", "energy_above_hull_meV_per_atom": 23, "magnetic_order": "none"}, "notes_on_the_results": {"notes": ["The mode of 12 cm⁻¹ at q = (0, 1/2, 1/2) is within the calculation's noise of zero, and so might be imaginary.", "The zone's boundary is listed only where a wave doubles the cell. The softest mode there has 73% of its kinetic energy on K and 24% on Cl. K moves furthest.", "A mode at Γ or on the zone's boundary is too soft, beside the calculation's noise, to be sure of its frequency or that it's real, so the displacements are unsettled and may be far off, and the sums at 50 to 200 K are less sure than the rest.", "The remaining notes are on the crystal's structure and ground state.", "Only estimates put some other structures of this formula higher, so one may still be lower. They rest on stored DFT results in the DFT code's r²SCAN, shifted by a fit to the scale of the DFT code's r²SCAN+rVV10. Only the shift depends on structures that a learned potential relaxed."]}, "run_times": {"this_property": ["r²SCAN+rVV10 single point, 81 runs: from 11 s (20 atoms, 64 k-points) to 69 s (40 atoms, 32 k-points) on 16 vCPUs, summing to 46 min.", "r²SCAN DFPT permittivity and Born charges with their ground state (20 atoms, 54 k-points, further k-points of its own for the field's response): 38 s on 16 vCPUs (AMD EPYC).", "phonopy, phonon spectrum and thermal properties from given force constants (20 atoms): 3 s on 4 vCPUs (AMD EPYC).", "phonopy, phonon density of states from given force constants (20 atoms): 2 s on 4 vCPUs (AMD EPYC).", "phonopy, phonon dispersion from given force constants (20 atoms): 2 s on 4 vCPUs (AMD EPYC).", "Together these used 12 vCPU-hours."]}}